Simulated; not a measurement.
{"material": "amorphous Hf₀.₈Ca₀.₂O₁.₈ on GaN", "family": "amorphous insulators on GaN and silicon carbide", "design": {"channel": "GaN", "host": "Hf", "guest": "Ca", "share": 0.2, "nitrogen": 0}, "what": "one periodic stack of amorphous Hf₀.₈Ca₀.₂O₁.₈ and GaN(0001), with two interfaces", "formula": "Ca8Ga120Hf32H18N120O81", "method": "Quenched from the melt with the learned potential PET-MAD, and partly relaxed in r²SCAN with the channel's inner planes held. The barriers use this stack's line-up, HSE06 edges for the channel, and dielectric-dependent PBE0 edges for the vibrating glass. The channel is two mirrored halves, whose backs are capped with hydrogen and face each other across a gap.", "check_against_measurements": {"summary": "Barriers for holes were compared with 18 photoemission values from three groups, mostly of simple oxides on GaN. A change of insulator within one group's values was 0.63 eV off, against 1.03 eV for predicting no change, but among the metal oxides alone it was hardly better than predicting no change. Barriers for electrons failed the same check (1.6 eV off, no better than no change), and oxynitrides, the interface's own dipole and the other properties are unchecked.", "properties": {"barrier for holes": {"bar": "missed, with an error in a change of 0.63 eV, where 0.5 was allowed and predicting no change gives 1.03", "least_change_taken_as_resolved": "0.65 eV"}}, "failed": {"barrier for electrons": "an error in a change of 1.63 eV, against a bar of 0.50 and 1.60 for predicting no change"}}, "caveats": ["The hybrid's gaps of these glasses can miss those of real films by about 2 eV either way. Silica's is 9.9 eV against a measured 8.9 (Afanas'ev and Stesmans, 2000), and MgO's barriers on GaN are 2.3 eV for holes and 0.1 for electrons, against a measured 1.2 and 2.8 (Supardan and colleagues, 2019)."], "caution": "Some of these results are doubtful; see the notes after them.", "against_photoemission": "This very pair wasn't compared. In the check's HfO₂ on GaN, the barrier for holes is 0.31 eV above the median of 2 series of measurements (whose values span 1.3 eV). This design may miss by another amount.", "quench_ps": 13.8, "barriers_ev": {"electrons": 1.646, "holes": 1.437}, "r2scan_gap_at_one_k_point_ev": 2.369, "largest_force_left_ev_angstrom": 0.093, "structure_from_learned_potential": {"lattice_angstrom": [[9.567, 5.524, 0.0], [-9.567, 5.524, 0.0], [0.0, 0.0, 47.102]], "sites_fractional": [["Ga", 0.9961, 0.4964, 0.5958], ["Ga", 0.1632, 0.8297, 0.5937], ["Ga", 0.9978, 0.9944, 0.5958], ["Ga", 0.1616, 0.331, 0.5947], ["Ga", 0.3301, 0.6604, 0.5953], ["Ga", 0.3279, 0.1652, 0.5982], ["Ga", 0.498, 0.4977, 0.5955], ["Ga", 0.666, 0.8328, 0.5969], ["Ga", 0.4919, 0.9928, 0.5957], ["Ga", 0.6624, 0.3294, 0.5958], ["Ga", 0.8323, 0.6645, 0.5954], ["Ga", 0.8328, 0.1656, 0.5958], ["N", 0.1648, 0.6625, 0.5819], ["N", 0.3293, 0.9998, 0.5821], ["N", 0.1633, 0.1631, 0.5827], ["N", 0.3323, 0.497, 0.5817], ["N", 0.4976, 0.8295, 0.5829], ["N", 0.4959, 0.3304, 0.5829], ["N", 0.6646, 0.6649, 0.5825], ["N", 0.8321, 0.9975, 0.5827], ["N", 0.661, 0.1604, 0.5827], ["N", 0.8275, 0.4965, 0.5821], ["N", 0.997, 0.8294, 0.5812], ["N", 0.9972, 0.3318, 0.581], ["Ga", 0.1663, 0.6656, 0.5405], ["Ga", 0.3331, 0.0008, 0.5407], ["Ga", 0.1667, 0.166, 0.541], ["Ga", 0.3334, 0.4997, 0.5404], ["Ga", 0.5, 0.833, 0.5409], ["Ga", 0.4993, 0.3327, 0.5411], ["Ga", 0.6665, 0.6666, 0.5409], ["Ga", 0.8333, 0.9997, 0.541], ["Ga", 0.6661, 0.1658, 0.541], ["Ga", 0.8325, 0.4996, 0.5407], ["Ga", 0.9993, 0.8329, 0.5401], ["Ga", 0.9997, 0.3332, 0.5403], ["N", 0.0, 0.5, 0.5269], ["N", 0.1667, 0.8333, 0.5269], ["N", 0.0, 0.0, 0.5269], ["N", 0.1667, 0.3333, 0.5269], ["N", 0.3333, 0.6667, 0.5269], ["N", 0.3333, 0.1667, 0.5269], ["N", 0.5, 0.5, 0.5269], ["N", 0.6667, 0.8333, 0.5269], ["N", 0.5, 0.0, 0.5269], ["N", 0.6667, 0.3333, 0.5269], ["N", 0.8333, 0.6667, 0.5269], ["N", 0.8333, 0.1667, 0.5269], ["Ga", 0.0, 0.5, 0.4854], ["Ga", 0.1667, 0.8333, 0.4854], ["Ga", 0.0, 0.0, 0.4854], ["Ga", 0.1667, 0.3333, 0.4854], ["Ga", 0.3333, 0.6667, 0.4854], ["Ga", 0.3333, 0.1667, 0.4854], ["Ga", 0.5, 0.5, 0.4854], ["Ga", 0.6667, 0.8333, 0.4854], ["Ga", 0.5, 0.0, 0.4854], ["Ga", 0.6667, 0.3333, 0.4854], ["Ga", 0.8333, 0.6667, 0.4854], ["Ga", 0.8333, 0.1667, 0.4854], ["N", 0.1667, 0.6667, 0.4718], ["N", 0.3333, 1.0, 0.4718], ["N", 0.1667, 0.1667, 0.4718], ["N", 0.3333, 0.5, 0.4718], ["N", 0.5, 0.8333, 0.4718], ["N", 0.5, 0.3333, 0.4718], ["N", 0.6667, 0.6667, 0.4718], ["N", 0.8333, 1.0, 0.4718], ["N", 0.6667, 0.1667, 0.4718], ["N", 0.8333, 0.5, 0.4718], ["N", 0.0, 0.8333, 0.4718], ["N", 1.0, 0.3333, 0.4718], ["Ga", 0.1667, 0.6667, 0.4303], ["Ga", 0.3333, 1.0, 0.4303], ["Ga", 0.1667, 0.1667, 0.4303], ["Ga", 0.3333, 0.5, 0.4303], ["Ga", 0.5, 0.8333, 0.4303], ["Ga", 0.5, 0.3333, 0.4303], ["Ga", 0.6667, 0.6667, 0.4303], ["Ga", 0.8333, 1.0, 0.4303], ["Ga", 0.6667, 0.1667, 0.4303], ["Ga", 0.8333, 0.5, 0.4303], ["Ga", 0.0, 0.8333, 0.4303], ["Ga", 1.0, 0.3333, 0.4303], ["N", 0.0, 0.5, 0.4167], ["N", 0.1667, 0.8333, 0.4167], ["N", 0.0, 0.0, 0.4167], ["N", 0.1667, 0.3333, 0.4167], ["N", 0.3333, 0.6667, 0.4167], ["N", 0.3333, 0.1667, 0.4167], ["N", 0.5, 0.5, 0.4167], ["N", 0.6667, 0.8333, 0.4167], ["N", 0.5, 0.0, 0.4167], ["N", 0.6667, 0.3333, 0.4167], ["N", 0.8333, 0.6667, 0.4167], ["N", 0.8333, 0.1667, 0.4167], ["Ga", 0.0, 0.5, 0.3751], ["Ga", 0.1667, 0.8333, 0.3751], ["Ga", 0.0, 0.0, 0.3751], ["Ga", 0.1667, 0.3333, 0.3751], ["Ga", 0.3333, 0.6667, 0.3751], ["Ga", 0.3333, 0.1667, 0.3751], ["Ga", 0.5, 0.5, 0.3751], ["Ga", 0.6667, 0.8333, 0.3751], ["Ga", 0.5, 0.0, 0.3751], ["Ga", 0.6667, 0.3333, 0.3751], ["Ga", 0.8333, 0.6667, 0.3751], ["Ga", 0.8333, 0.1667, 0.3751], ["N", 0.1667, 0.6667, 0.3615], ["N", 0.3333, 1.0, 0.3615], ["N", 0.1667, 0.1667, 0.3615], ["N", 0.3333, 0.5, 0.3615], ["N", 0.5, 0.8333, 0.3615], ["N", 0.5, 0.3333, 0.3615], ["N", 0.6667, 0.6667, 0.3615], ["N", 0.8333, 1.0, 0.3615], ["N", 0.6667, 0.1667, 0.3615], ["N", 0.8333, 0.5, 0.3615], ["N", 0.0, 0.8333, 0.3615], ["N", 1.0, 0.3333, 0.3615], ["H", 0.3333, 1.0, 0.3399], ["H", 0.1667, 0.1667, 0.3399], ["H", 0.3333, 0.5, 0.3399], ["H", 0.5, 0.8333, 0.3399], ["H", 0.6667, 0.6667, 0.3399], ["H", 0.6667, 0.1667, 0.3399], ["H", 0.8333, 0.5, 0.3399], ["H", 0.0, 0.8333, 0.3399], ["H", 1.0, 0.3333, 0.3399], ["Ga", 0.9971, 0.4977, 0.9999], ["Ga", 0.1702, 0.8359, 0.9995], ["Ga", 0.0009, 0.0047, 0.9996], ["Ga", 0.1711, 0.3376, 0.0002], ["Ga", 0.3312, 0.6664, 0.0005], ["Ga", 0.3323, 0.1682, 0.001], ["Ga", 0.5006, 0.5033, 0.001], ["Ga", 0.6695, 0.8381, 0.0003], ["Ga", 0.4972, 0.0012, 0.9982], ["Ga", 0.6587, 0.329, 0.998], ["Ga", 0.8405, 0.6716, 0.0028], ["Ga", 0.8327, 0.1685, 1.0], ["N", 0.1636, 0.6655, 0.0136], ["N", 0.3335, 0.0016, 0.0137], ["N", 0.1665, 0.1694, 0.0139], ["N", 0.3347, 0.5035, 0.0145], ["N", 0.4995, 0.8354, 0.0126], ["N", 0.499, 0.3356, 0.0136], ["N", 0.67, 0.6703, 0.0137], ["N", 0.8354, 0.0039, 0.0142], ["N", 0.6638, 0.1659, 0.0128], ["N", 0.8283, 0.4954, 0.0131], ["N", 0.0072, 0.8419, 0.0141], ["N", 0.0018, 0.3345, 0.013], ["Ga", 0.1661, 0.6665, 0.055], ["Ga", 0.3336, 0.9999, 0.055], ["Ga", 0.1665, 0.1669, 0.0551], ["Ga", 0.3334, 0.5004, 0.0555], ["Ga", 0.5001, 0.8341, 0.0546], ["Ga", 0.5005, 0.3337, 0.055], ["Ga", 0.6669, 0.6674, 0.0552], ["Ga", 0.8341, 0.0007, 0.0552], ["Ga", 0.6659, 0.1664, 0.0545], ["Ga", 0.8321, 0.4982, 0.0549], ["Ga", 0.0021, 0.8356, 0.0553], ["Ga", 0.0004, 0.3334, 0.0548], ["N", 0.0, 0.5, 0.0687], ["N", 0.1667, 0.8333, 0.0687], ["N", 0.0, 0.0, 0.0687], ["N", 0.1667, 0.3333, 0.0687], ["N", 0.3333, 0.6667, 0.0687], ["N", 0.3333, 0.1667, 0.0687], ["N", 0.5, 0.5, 0.0687], ["N", 0.6667, 0.8333, 0.0687], ["N", 0.5, 0.0, 0.0687], ["N", 0.6667, 0.3333, 0.0687], ["N", 0.8333, 0.6667, 0.0687], ["N", 0.8333, 0.1667, 0.0687], ["Ga", 0.0, 0.5, 0.1103], ["Ga", 0.1667, 0.8333, 0.1103], ["Ga", 0.0, 0.0, 0.1103], ["Ga", 0.1667, 0.3333, 0.1103], ["Ga", 0.3333, 0.6667, 0.1103], ["Ga", 0.3333, 0.1667, 0.1103], ["Ga", 0.5, 0.5, 0.1103], ["Ga", 0.6667, 0.8333, 0.1103], ["Ga", 0.5, 0.0, 0.1103], ["Ga", 0.6667, 0.3333, 0.1103], ["Ga", 0.8333, 0.6667, 0.1103], ["Ga", 0.8333, 0.1667, 0.1103], ["N", 0.1667, 0.6667, 0.1239], ["N", 0.3333, 1.0, 0.1239], ["N", 0.1667, 0.1667, 0.1239], ["N", 0.3333, 0.5, 0.1239], ["N", 0.5, 0.8333, 0.1239], ["N", 0.5, 0.3333, 0.1239], ["N", 0.6667, 0.6667, 0.1239], ["N", 0.8333, 1.0, 0.1239], ["N", 0.6667, 0.1667, 0.1239], ["N", 0.8333, 0.5, 0.1239], ["N", 0.0, 0.8333, 0.1239], ["N", 1.0, 0.3333, 0.1239], ["Ga", 0.1667, 0.6667, 0.1654], ["Ga", 0.3333, 1.0, 0.1654], ["Ga", 0.1667, 0.1667, 0.1654], ["Ga", 0.3333, 0.5, 0.1654], ["Ga", 0.5, 0.8333, 0.1654], ["Ga", 0.5, 0.3333, 0.1654], ["Ga", 0.6667, 0.6667, 0.1654], ["Ga", 0.8333, 1.0, 0.1654], ["Ga", 0.6667, 0.1667, 0.1654], ["Ga", 0.8333, 0.5, 0.1654], ["Ga", 0.0, 0.8333, 0.1654], ["Ga", 1.0, 0.3333, 0.1654], ["N", 0.0, 0.5, 0.179], ["N", 0.1667, 0.8333, 0.179], ["N", 0.0, 0.0, 0.179], ["N", 0.1667, 0.3333, 0.179], ["N", 0.3333, 0.6667, 0.179], ["N", 0.3333, 0.1667, 0.179], ["N", 0.5, 0.5, 0.179], ["N", 0.6667, 0.8333, 0.179], ["N", 0.5, 0.0, 0.179], ["N", 0.6667, 0.3333, 0.179], ["N", 0.8333, 0.6667, 0.179], ["N", 0.8333, 0.1667, 0.179], ["Ga", 0.0, 0.5, 0.2206], ["Ga", 0.1667, 0.8333, 0.2206], ["Ga", 0.0, 0.0, 0.2206], ["Ga", 0.1667, 0.3333, 0.2206], ["Ga", 0.3333, 0.6667, 0.2206], ["Ga", 0.3333, 0.1667, 0.2206], ["Ga", 0.5, 0.5, 0.2206], ["Ga", 0.6667, 0.8333, 0.2206], ["Ga", 0.5, 0.0, 0.2206], ["Ga", 0.6667, 0.3333, 0.2206], ["Ga", 0.8333, 0.6667, 0.2206], ["Ga", 0.8333, 0.1667, 0.2206], ["N", 0.1667, 0.6667, 0.2341], ["N", 0.3333, 1.0, 0.2341], ["N", 0.1667, 0.1667, 0.2341], ["N", 0.3333, 0.5, 0.2341], ["N", 0.5, 0.8333, 0.2341], ["N", 0.5, 0.3333, 0.2341], ["N", 0.6667, 0.6667, 0.2341], ["N", 0.8333, 1.0, 0.2341], ["N", 0.6667, 0.1667, 0.2341], ["N", 0.8333, 0.5, 0.2341], ["N", 0.0, 0.8333, 0.2341], ["N", 1.0, 0.3333, 0.2341], ["H", 0.3333, 1.0, 0.2558], ["H", 0.1667, 0.1667, 0.2558], ["H", 0.3333, 0.5, 0.2558], ["H", 0.5, 0.8333, 0.2558], ["H", 0.6667, 0.6667, 0.2558], ["H", 0.6667, 0.1667, 0.2558], ["H", 0.8333, 0.5, 0.2558], ["H", 0.0, 0.8333, 0.2558], ["H", 1.0, 0.3333, 0.2558], ["Hf", 0.484, 0.2402, 0.8161], ["Hf", 0.624, 0.0185, 0.7099], ["O", 0.1234, 0.7071, 0.6854], ["O", 0.5086, 0.6227, 0.6869], ["O", 0.0966, 0.2533, 0.8488], ["O", 0.4462, 0.9909, 0.9065], ["O", 0.311, 0.8572, 0.7931], ["O", 0.5386, 0.8488, 0.7417], ["O", 0.3216, 0.1625, 0.9618], ["O", 0.9752, 0.3939, 0.8673], ["O", 0.6214, 0.2943, 0.9591], ["Hf", 0.8326, 0.0212, 0.9376], ["O", 0.2278, 0.6772, 0.736], ["Hf", 0.7942, 0.0234, 0.8104], ["O", 0.8664, 0.4794, 0.69], ["O", 0.2223, 0.8241, 0.8502], ["Hf", 0.9481, 0.2065, 0.8774], ["O", 0.5008, 0.5129, 0.6361], ["O", 0.6543, 0.1375, 0.6765], ["O", 0.326, 0.6582, 0.9608], ["O", 0.7592, 0.8566, 0.9084], ["O", 0.2087, 0.3527, 0.9613], ["Hf", 0.5023, 0.2209, 0.7423], ["O", 0.0082, 0.9767, 0.6351], ["O", 0.797, 0.1186, 0.8473], ["Hf", 0.0272, 0.3728, 0.8248], ["O", 0.8267, 0.1685, 0.9608], ["Ca", 0.7083, 0.672, 0.9408], ["Hf", 0.2225, 0.8421, 0.7187], ["O", 0.6991, 0.8576, 0.9618], ["Hf", 0.4073, 0.6713, 0.7187], ["Hf", 0.0484, 0.4826, 0.7085], ["Hf", 0.863, 0.2853, 0.7629], ["O", 0.9751, 0.2171, 0.7953], ["O", 0.8366, 0.685, 0.6351], ["Hf", 0.5787, 0.5399, 0.7607], ["O", 0.7348, 0.0782, 0.7736], ["O", 0.1593, 0.7064, 0.9111], ["Ca", 0.2873, 0.2535, 0.8684], ["Hf", 0.3661, 0.5213, 0.9357], ["O", 0.4113, 0.5443, 0.7483], ["O", 0.5057, 0.5236, 0.962], ["O", 0.1833, 0.5544, 0.8172], ["O", 0.2897, 0.1635, 0.7365], ["O", 0.1806, 0.8134, 0.9603], ["O", 0.7508, 0.7051, 0.7407], ["Ca", 0.7991, 0.3238, 0.9318], ["O", 0.9271, 0.5013, 0.7433], ["O", 0.4239, 0.7002, 0.9117], ["O", 0.7765, 0.9765, 0.7053], ["O", 0.6867, 0.1997, 0.7342], ["Hf", 0.2616, 0.1457, 0.6954], ["O", 0.173, 0.3415, 0.6333], ["Ca", 0.15, 0.2358, 0.7611], ["O", 0.275, 0.9696, 0.681], ["Hf", 0.8369, 0.5907, 0.7201], ["Hf", 0.8082, 0.7021, 0.825], ["O", 0.1485, 0.8087, 0.6332], ["O", 0.2609, 0.3642, 0.9088], ["O", 0.9706, 0.316, 0.6846], ["Hf", 0.5961, 0.7475, 0.8858], ["O", 0.6681, 0.8233, 0.6361], ["O", 0.302, 0.1464, 0.9091], ["O", 0.6643, 0.6685, 0.8567], ["Hf", 0.489, 0.1451, 0.6574], ["O", 0.0056, 0.0389, 0.9599], ["O", 0.321, 0.648, 0.6356], ["O", 0.9016, 0.4055, 0.7975], ["O", 0.9811, 0.0282, 0.753], ["O", 0.9662, 0.4818, 0.6335], ["O", 0.6652, 0.6039, 0.7977], ["O", 0.8838, 0.6987, 0.9648], ["O", 0.5299, 0.1474, 0.7822], ["O", 0.5472, 0.8784, 0.8664], ["O", 0.8674, 0.9039, 0.8219], ["O", 0.4151, 0.999, 0.7361], ["Hf", 0.1822, 0.1894, 0.9355], ["O", 0.2443, 0.5519, 0.6903], ["Hf", 0.3394, 0.8126, 0.9331], ["O", 0.843, 0.5613, 0.911], ["O", 0.4628, 0.9923, 0.9589], ["Hf", 0.5982, 0.0761, 0.8759], ["Ca", 0.0828, 0.6238, 0.7791], ["O", 0.0081, 0.1252, 0.9095], ["Hf", 0.1958, 0.9064, 0.8176], ["O", 0.5126, 0.3672, 0.8499], ["Ca", 0.3771, 0.7612, 0.8316], ["Hf", 0.6623, 0.4773, 0.8798], ["Hf", 0.462, 0.1542, 0.9329], ["Hf", 0.6643, 0.676, 0.6574], ["O", 0.6103, 0.2763, 0.8992], ["O", 0.0284, 0.7861, 0.7317], ["O", 0.4304, 0.8457, 0.692], ["Hf", 0.0116, 0.8318, 0.6587], ["O", 0.0484, 0.992, 0.6912], ["O", 0.4732, 0.2258, 0.6955], ["O", 0.2419, 0.3032, 0.6845], ["O", 0.9784, 0.4915, 0.9601], ["O", 0.6434, 0.4359, 0.7342], ["O", 0.541, 0.1307, 0.8412], ["Hf", 0.5155, 0.9584, 0.7742], ["Ca", 1.0, 0.1526, 0.6617], ["Hf", 0.8926, 0.9017, 0.7234], ["O", 0.445, 0.9643, 0.6353], ["O", 0.6504, 0.3025, 0.6355], ["Hf", 0.2958, 0.7894, 0.6575], ["O", 0.5798, 0.886, 0.8069], ["O", 0.5557, 0.5511, 0.9047], ["Hf", 0.003, 0.6557, 0.9401], ["O", 0.345, 0.1714, 0.6373], ["O", 0.8239, 0.5647, 0.8524], ["O", 0.0059, 0.7525, 0.8085], ["O", 0.8488, 0.1814, 0.6341], ["O", 0.4739, 0.3386, 0.7776], ["Ca", 0.0376, 0.6267, 0.8697], ["O", 0.0409, 0.3507, 0.7416], ["Hf", 0.3185, 0.4726, 0.6593], ["O", 0.7689, 0.1306, 0.9042], ["O", 0.2828, 0.1181, 0.823], ["O", 0.8337, 0.7288, 0.687], ["Hf", 0.8345, 0.3294, 0.6573]]}, "structure_after_r2scan": {"lattice_angstrom": [[9.567, 5.524, 0.0], [-9.567, 5.524, 0.0], [0.0, 0.0, 47.102]], "sites_fractional": [["Ga", 0.9983, 0.4976, 0.5956], ["Ga", 0.1653, 0.8306, 0.5939], ["Ga", 0.0003, 0.9953, 0.596], ["Ga", 0.1641, 0.3325, 0.5947], ["Ga", 0.332, 0.6618, 0.5952], ["Ga", 0.3308, 0.1663, 0.5984], ["Ga", 0.5001, 0.499, 0.5956], ["Ga", 0.6681, 0.8339, 0.5969], ["Ga", 0.4941, 0.9939, 0.5957], ["Ga", 0.6649, 0.3305, 0.5957], ["Ga", 0.8338, 0.6653, 0.5954], ["Ga", 0.8353, 0.1668, 0.5959], ["N", 0.1669, 0.6639, 0.5818], ["N", 0.3313, 0.0006, 0.5823], ["N", 0.1658, 0.1643, 0.5828], ["N", 0.3346, 0.4985, 0.5817], ["N", 0.4997, 0.8306, 0.5828], ["N", 0.4982, 0.3316, 0.583], ["N", 0.6664, 0.6661, 0.5825], ["N", 0.8344, 0.9984, 0.5828], ["N", 0.6632, 0.1614, 0.5828], ["N", 0.8297, 0.4976, 0.582], ["N", 0.9991, 0.8302, 0.5813], ["N", 0.9995, 0.3329, 0.581], ["Ga", 0.1665, 0.6659, 0.5405], ["Ga", 0.3333, 0.001, 0.5408], ["Ga", 0.167, 0.1662, 0.5412], ["Ga", 0.3336, 0.4999, 0.5404], ["Ga", 0.5003, 0.8332, 0.5409], ["Ga", 0.4995, 0.3328, 0.5412], ["Ga", 0.6667, 0.6667, 0.5409], ["Ga", 0.8336, 0.9999, 0.5411], ["Ga", 0.6663, 0.1659, 0.541], ["Ga", 0.8328, 0.4998, 0.5407], ["Ga", 0.9996, 0.833, 0.5402], ["Ga", 1.0, 0.3334, 0.5403], ["N", 0.0, 0.5, 0.5269], ["N", 0.1667, 0.8333, 0.5269], ["N", 0.0, 0.0, 0.5269], ["N", 0.1667, 0.3333, 0.5269], ["N", 0.3333, 0.6667, 0.5269], ["N", 0.3333, 0.1667, 0.5269], ["N", 0.5, 0.5, 0.5269], ["N", 0.6667, 0.8333, 0.5269], ["N", 0.5, 0.0, 0.5269], ["N", 0.6667, 0.3333, 0.5269], ["N", 0.8333, 0.6667, 0.5269], ["N", 0.8333, 0.1667, 0.5269], ["Ga", 0.0, 0.5, 0.4854], ["Ga", 0.1667, 0.8333, 0.4854], ["Ga", 0.0, 0.0, 0.4854], ["Ga", 0.1667, 0.3333, 0.4854], ["Ga", 0.3333, 0.6667, 0.4854], ["Ga", 0.3333, 0.1667, 0.4854], ["Ga", 0.5, 0.5, 0.4854], ["Ga", 0.6667, 0.8333, 0.4854], ["Ga", 0.5, 0.0, 0.4854], ["Ga", 0.6667, 0.3333, 0.4854], ["Ga", 0.8333, 0.6667, 0.4854], ["Ga", 0.8333, 0.1667, 0.4854], ["N", 0.1667, 0.6667, 0.4718], ["N", 0.3333, 1.0, 0.4718], ["N", 0.1667, 0.1667, 0.4718], ["N", 0.3333, 0.5, 0.4718], ["N", 0.5, 0.8333, 0.4718], ["N", 0.5, 0.3333, 0.4718], ["N", 0.6667, 0.6667, 0.4718], ["N", 0.8333, 1.0, 0.4718], ["N", 0.6667, 0.1667, 0.4718], ["N", 0.8333, 0.5, 0.4718], ["N", 0.0, 0.8333, 0.4718], ["N", 1.0, 0.3333, 0.4718], ["Ga", 0.1667, 0.6667, 0.4303], ["Ga", 0.3333, 1.0, 0.4303], ["Ga", 0.1667, 0.1667, 0.4303], ["Ga", 0.3333, 0.5, 0.4303], ["Ga", 0.5, 0.8333, 0.4303], ["Ga", 0.5, 0.3333, 0.4303], ["Ga", 0.6667, 0.6667, 0.4303], ["Ga", 0.8333, 1.0, 0.4303], ["Ga", 0.6667, 0.1667, 0.4303], ["Ga", 0.8333, 0.5, 0.4303], ["Ga", 0.0, 0.8333, 0.4303], ["Ga", 1.0, 0.3333, 0.4303], ["N", 0.0, 0.5, 0.4167], ["N", 0.1667, 0.8333, 0.4167], ["N", 0.0, 0.0, 0.4167], ["N", 0.1667, 0.3333, 0.4167], ["N", 0.3333, 0.6667, 0.4167], ["N", 0.3333, 0.1667, 0.4167], ["N", 0.5, 0.5, 0.4167], ["N", 0.6667, 0.8333, 0.4167], ["N", 0.5, 0.0, 0.4167], ["N", 0.6667, 0.3333, 0.4167], ["N", 0.8333, 0.6667, 0.4167], ["N", 0.8333, 0.1667, 0.4167], ["Ga", 0.0, 0.5, 0.3751], ["Ga", 0.1667, 0.8333, 0.3751], ["Ga", 0.0, 0.0, 0.3751], ["Ga", 0.1667, 0.3333, 0.3751], ["Ga", 0.3333, 0.6667, 0.3751], ["Ga", 0.3333, 0.1667, 0.3751], ["Ga", 0.5, 0.5, 0.3751], ["Ga", 0.6667, 0.8333, 0.3751], ["Ga", 0.5, 0.0, 0.3751], ["Ga", 0.6667, 0.3333, 0.3751], ["Ga", 0.8333, 0.6667, 0.3751], ["Ga", 0.8333, 0.1667, 0.3751], ["N", 0.1667, 0.6667, 0.3615], ["N", 0.3333, 1.0, 0.3615], ["N", 0.1667, 0.1667, 0.3615], ["N", 0.3333, 0.5, 0.3615], ["N", 0.5, 0.8333, 0.3615], ["N", 0.5, 0.3333, 0.3615], ["N", 0.6667, 0.6667, 0.3615], ["N", 0.8333, 1.0, 0.3615], ["N", 0.6667, 0.1667, 0.3615], ["N", 0.8333, 0.5, 0.3615], ["N", 0.0, 0.8333, 0.3615], ["N", 1.0, 0.3333, 0.3615], ["H", 0.3333, 1.0, 0.3399], ["H", 0.1667, 0.1667, 0.3399], ["H", 0.3333, 0.5, 0.3399], ["H", 0.5, 0.8333, 0.3399], ["H", 0.6667, 0.6667, 0.3399], ["H", 0.6667, 0.1667, 0.3399], ["H", 0.8333, 0.5, 0.3399], ["H", 0.0, 0.8333, 0.3399], ["H", 1.0, 0.3333, 0.3399], ["Ga", 0.9979, 0.4979, 0.9998], ["Ga", 0.1709, 0.8361, 0.9993], ["Ga", 0.0017, 0.0052, 0.9997], ["Ga", 0.1721, 0.3379, 0.9999], ["Ga", 0.3318, 0.6663, 0.0002], ["Ga", 0.3331, 0.1684, 0.0009], ["Ga", 0.5013, 0.5034, 0.0009], ["Ga", 0.6705, 0.8384, 0.0002], ["Ga", 0.4977, 0.001, 0.9981], ["Ga", 0.6593, 0.329, 0.9979], ["Ga", 0.8416, 0.6723, 0.0027], ["Ga", 0.8331, 0.1684, 0.9998], ["N", 0.1644, 0.6657, 0.0134], ["N", 0.3343, 0.0018, 0.0136], ["N", 0.1676, 0.17, 0.0138], ["N", 0.3355, 0.5038, 0.0144], ["N", 0.5002, 0.8354, 0.0125], ["N", 0.4998, 0.3358, 0.0136], ["N", 0.671, 0.6706, 0.0136], ["N", 0.8362, 0.0043, 0.0141], ["N", 0.6645, 0.166, 0.0128], ["N", 0.8292, 0.4959, 0.013], ["N", 0.0083, 0.8425, 0.014], ["N", 0.0025, 0.3346, 0.0128], ["Ga", 0.1662, 0.6665, 0.0549], ["Ga", 0.3336, 0.9999, 0.0549], ["Ga", 0.1666, 0.167, 0.0551], ["Ga", 0.3334, 0.5004, 0.0554], ["Ga", 0.5001, 0.8341, 0.0545], ["Ga", 0.5005, 0.3337, 0.055], ["Ga", 0.667, 0.6674, 0.0551], ["Ga", 0.8341, 0.0008, 0.0551], ["Ga", 0.6659, 0.1663, 0.0544], ["Ga", 0.8322, 0.4983, 0.0548], ["Ga", 0.0023, 0.8358, 0.0553], ["Ga", 0.0005, 0.3334, 0.0547], ["N", 0.0, 0.5, 0.0687], ["N", 0.1667, 0.8333, 0.0687], ["N", 0.0, 0.0, 0.0687], ["N", 0.1667, 0.3333, 0.0687], ["N", 0.3333, 0.6667, 0.0687], ["N", 0.3333, 0.1667, 0.0687], ["N", 0.5, 0.5, 0.0687], ["N", 0.6667, 0.8333, 0.0687], ["N", 0.5, 0.0, 0.0687], ["N", 0.6667, 0.3333, 0.0687], ["N", 0.8333, 0.6667, 0.0687], ["N", 0.8333, 0.1667, 0.0687], ["Ga", 0.0, 0.5, 0.1103], ["Ga", 0.1667, 0.8333, 0.1103], ["Ga", 0.0, 0.0, 0.1103], ["Ga", 0.1667, 0.3333, 0.1103], ["Ga", 0.3333, 0.6667, 0.1103], ["Ga", 0.3333, 0.1667, 0.1103], ["Ga", 0.5, 0.5, 0.1103], ["Ga", 0.6667, 0.8333, 0.1103], ["Ga", 0.5, 0.0, 0.1103], ["Ga", 0.6667, 0.3333, 0.1103], ["Ga", 0.8333, 0.6667, 0.1103], ["Ga", 0.8333, 0.1667, 0.1103], ["N", 0.1667, 0.6667, 0.1239], ["N", 0.3333, 1.0, 0.1239], ["N", 0.1667, 0.1667, 0.1239], ["N", 0.3333, 0.5, 0.1239], ["N", 0.5, 0.8333, 0.1239], ["N", 0.5, 0.3333, 0.1239], ["N", 0.6667, 0.6667, 0.1239], ["N", 0.8333, 1.0, 0.1239], ["N", 0.6667, 0.1667, 0.1239], ["N", 0.8333, 0.5, 0.1239], ["N", 0.0, 0.8333, 0.1239], ["N", 1.0, 0.3333, 0.1239], ["Ga", 0.1667, 0.6667, 0.1654], ["Ga", 0.3333, 1.0, 0.1654], ["Ga", 0.1667, 0.1667, 0.1654], ["Ga", 0.3333, 0.5, 0.1654], ["Ga", 0.5, 0.8333, 0.1654], ["Ga", 0.5, 0.3333, 0.1654], ["Ga", 0.6667, 0.6667, 0.1654], ["Ga", 0.8333, 1.0, 0.1654], ["Ga", 0.6667, 0.1667, 0.1654], ["Ga", 0.8333, 0.5, 0.1654], ["Ga", 0.0, 0.8333, 0.1654], ["Ga", 1.0, 0.3333, 0.1654], ["N", 0.0, 0.5, 0.179], ["N", 0.1667, 0.8333, 0.179], ["N", 0.0, 0.0, 0.179], ["N", 0.1667, 0.3333, 0.179], ["N", 0.3333, 0.6667, 0.179], ["N", 0.3333, 0.1667, 0.179], ["N", 0.5, 0.5, 0.179], ["N", 0.6667, 0.8333, 0.179], ["N", 0.5, 0.0, 0.179], ["N", 0.6667, 0.3333, 0.179], ["N", 0.8333, 0.6667, 0.179], ["N", 0.8333, 0.1667, 0.179], ["Ga", 0.0, 0.5, 0.2206], ["Ga", 0.1667, 0.8333, 0.2206], ["Ga", 0.0, 0.0, 0.2206], ["Ga", 0.1667, 0.3333, 0.2206], ["Ga", 0.3333, 0.6667, 0.2206], ["Ga", 0.3333, 0.1667, 0.2206], ["Ga", 0.5, 0.5, 0.2206], ["Ga", 0.6667, 0.8333, 0.2206], ["Ga", 0.5, 0.0, 0.2206], ["Ga", 0.6667, 0.3333, 0.2206], ["Ga", 0.8333, 0.6667, 0.2206], ["Ga", 0.8333, 0.1667, 0.2206], ["N", 0.1667, 0.6667, 0.2341], ["N", 0.3333, 1.0, 0.2341], ["N", 0.1667, 0.1667, 0.2341], ["N", 0.3333, 0.5, 0.2341], ["N", 0.5, 0.8333, 0.2341], ["N", 0.5, 0.3333, 0.2341], ["N", 0.6667, 0.6667, 0.2341], ["N", 0.8333, 1.0, 0.2341], ["N", 0.6667, 0.1667, 0.2341], ["N", 0.8333, 0.5, 0.2341], ["N", 0.0, 0.8333, 0.2341], ["N", 1.0, 0.3333, 0.2341], ["H", 0.3333, 1.0, 0.2558], ["H", 0.1667, 0.1667, 0.2558], ["H", 0.3333, 0.5, 0.2558], ["H", 0.5, 0.8333, 0.2558], ["H", 0.6667, 0.6667, 0.2558], ["H", 0.6667, 0.1667, 0.2558], ["H", 0.8333, 0.5, 0.2558], ["H", 0.0, 0.8333, 0.2558], ["H", 1.0, 0.3333, 0.2558], ["Hf", 0.4888, 0.2433, 0.8161], ["Hf", 0.6341, 0.0211, 0.7092], ["O", 0.128, 0.7136, 0.6856], ["O", 0.5122, 0.6267, 0.6871], ["O", 0.1009, 0.2504, 0.8489], ["O", 0.4484, 0.9887, 0.9062], ["O", 0.3195, 0.8595, 0.7934], ["O", 0.5463, 0.8559, 0.7413], ["O", 0.3243, 0.1641, 0.9618], ["O", 0.9831, 0.394, 0.8672], ["O", 0.623, 0.2933, 0.9591], ["Hf", 0.8347, 0.0208, 0.9375], ["O", 0.2323, 0.6817, 0.7358], ["Hf", 0.8019, 0.0232, 0.8099], ["O", 0.872, 0.4822, 0.6901], ["O", 0.2355, 0.8242, 0.8508], ["Hf", 0.9511, 0.2046, 0.8772], ["O", 0.504, 0.5162, 0.6361], ["O", 0.6614, 0.1411, 0.6761], ["O", 0.3274, 0.6575, 0.9606], ["O", 0.7601, 0.8557, 0.9082], ["O", 0.2099, 0.3528, 0.9611], ["Hf", 0.5026, 0.221, 0.7424], ["O", 0.0116, 0.9768, 0.6351], ["O", 0.8032, 0.1184, 0.8466], ["Hf", 0.0349, 0.3725, 0.8249], ["O", 0.8274, 0.1678, 0.9606], ["Ca", 0.7093, 0.6706, 0.9408], ["Hf", 0.2261, 0.8477, 0.7191], ["O", 0.7015, 0.8575, 0.9617], ["Hf", 0.413, 0.6772, 0.7189], ["Hf", 0.0535, 0.4857, 0.7086], ["Hf", 0.8698, 0.288, 0.763], ["O", 0.9836, 0.2192, 0.795], ["O", 0.8376, 0.6855, 0.6349], ["Hf", 0.5824, 0.5392, 0.7611], ["O", 0.7428, 0.0829, 0.7739], ["O", 0.1587, 0.704, 0.911], ["Ca", 0.2913, 0.2513, 0.8687], ["Hf", 0.3681, 0.5205, 0.9354], ["O", 0.4197, 0.5529, 0.7486], ["O", 0.5068, 0.5235, 0.962], ["O", 0.1917, 0.5536, 0.8173], ["O", 0.2903, 0.161, 0.7353], ["O", 0.1811, 0.8131, 0.9601], ["O", 0.7526, 0.7049, 0.7409], ["Ca", 0.8008, 0.3234, 0.9316], ["O", 0.932, 0.5028, 0.7436], ["O", 0.4252, 0.6996, 0.9113], ["O", 0.7867, 0.9798, 0.7047], ["O", 0.6893, 0.1967, 0.734], ["Hf", 0.2679, 0.1489, 0.6942], ["O", 0.1774, 0.3454, 0.6332], ["Ca", 0.1547, 0.2339, 0.7613], ["O", 0.2874, 0.9742, 0.6811], ["Hf", 0.8394, 0.59, 0.7205], ["Hf", 0.8156, 0.6983, 0.8254], ["O", 0.1529, 0.8112, 0.6333], ["O", 0.2626, 0.362, 0.9086], ["O", 0.9785, 0.3213, 0.6841], ["Hf", 0.5987, 0.745, 0.8857], ["O", 0.6722, 0.8251, 0.6361], ["O", 0.3017, 0.1422, 0.9091], ["O", 0.6725, 0.6664, 0.8572], ["Hf", 0.4961, 0.1476, 0.6575], ["O", 0.0069, 0.039, 0.96], ["O", 0.3247, 0.6516, 0.6354], ["O", 0.9106, 0.4079, 0.7978], ["O", 0.982, 0.0253, 0.7537], ["O", 0.9714, 0.4855, 0.6333], ["O", 0.6765, 0.5913, 0.7978], ["O", 0.8859, 0.7006, 0.9648], ["O", 0.5421, 0.1566, 0.7822], ["O", 0.5533, 0.8778, 0.866], ["O", 0.8683, 0.8981, 0.8215], ["O", 0.4149, 1.0, 0.7375], ["Hf", 0.1836, 0.1882, 0.9354], ["O", 0.2494, 0.5585, 0.69], ["Hf", 0.3395, 0.8103, 0.9327], ["O", 0.8407, 0.5612, 0.9115], ["O", 0.4632, 0.9905, 0.9588], ["Hf", 0.5994, 0.0737, 0.8757], ["Ca", 0.0915, 0.6257, 0.7796], ["O", 0.0099, 0.1223, 0.9093], ["Hf", 0.2066, 0.9071, 0.8187], ["O", 0.5164, 0.3672, 0.85], ["Ca", 0.3874, 0.7608, 0.8309], ["Hf", 0.6669, 0.4787, 0.88], ["Hf", 0.4633, 0.1524, 0.9328], ["Hf", 0.6664, 0.678, 0.6576], ["O", 0.6121, 0.2742, 0.8992], ["O", 0.0297, 0.7877, 0.7318], ["O", 0.4385, 0.8507, 0.6919], ["Hf", 0.0124, 0.8293, 0.6586], ["O", 0.0553, 0.9905, 0.6911], ["O", 0.4794, 0.2296, 0.6954], ["O", 0.2461, 0.3064, 0.6841], ["O", 0.9788, 0.4918, 0.96], ["O", 0.6467, 0.4359, 0.7347], ["O", 0.5432, 0.1297, 0.841], ["Hf", 0.5253, 0.9658, 0.774], ["Ca", 0.0041, 0.154, 0.6619], ["Hf", 0.8988, 0.9005, 0.7237], ["O", 0.4496, 0.9666, 0.6352], ["O", 0.6561, 0.3058, 0.6354], ["Hf", 0.301, 0.7929, 0.658], ["O", 0.588, 0.8877, 0.8061], ["O", 0.5555, 0.5501, 0.9049], ["Hf", 0.0033, 0.6556, 0.9401], ["O", 0.3509, 0.1739, 0.6375], ["O", 0.8295, 0.5604, 0.8529], ["O", 0.0166, 0.7524, 0.8101], ["O", 0.8549, 0.1851, 0.6341], ["O", 0.4667, 0.3352, 0.7768], ["Ca", 0.0461, 0.6263, 0.8692], ["O", 0.0459, 0.3512, 0.7412], ["Hf", 0.3217, 0.4769, 0.6593], ["O", 0.7714, 0.1297, 0.9037], ["O", 0.2886, 0.118, 0.8229], ["O", 0.8357, 0.7275, 0.6872], ["Hf", 0.8405, 0.3333, 0.6571]]}, "definitions": "The barrier for holes is the channel's valence edge less the insulator's, and that for electrons is the insulator's conduction edge less the channel's. By our own rule, the glass's valence edge passes over one filled level for every 20 anions, which in oxides usually puts it 0.2 to 0.7 eV under the highest, and with nitrogen can put it further. Its conduction edge passes over up to as many empty levels that are spread over fewer than ten atoms.", "notes_on_the_results": {"known_limit": "Against 12 measured cases on GaN and SiC, ten of this method's conduction edges were within about 0.8 eV, as often high as low. MgO's was about 3 eV too low, and that of an oxide of Al and Ti 1.5 eV too high. So a change in the barrier for electrons between insulators was no better than predicting none. "}, "run_times": ["r²SCAN and HSE06 on the channel's crystal (4 atoms): 11 s on 16 vCPUs (Intel Xeon).", "melt, quench and vibrations of the glass with PET-MAD, 6 runs (98 atoms): 2,226 to 2,984 s each on 4 vCPUs (AMD EPYC).", "r²SCAN relaxation of the glass in the DFT code, 6 runs (98 atoms): 132 to 1,008 s each on 16 vCPUs (AMD EPYC, Intel Xeon).", "levels of the glass in the DFT code, once with HSE06 and twice with dielectric-dependent PBE0, 6 runs (98 atoms): 414 to 530 s each on 16 vCPUs (AMD EPYC).", "melt and quench of the insulator on the channel with PET-MAD, 10 runs (289 atoms): 1,021 to 2,024 s each on 16 vCPUs (AMD EPYC, Intel Xeon).", "r²SCAN relaxation of the stack in the DFT code, 10 runs (379 atoms): 470 to 674 s each on 16 vCPUs (AMD EPYC, Intel Xeon)."]}